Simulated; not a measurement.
{"formula": "Sc4Bi2O", "space_group": "I4/mmm", "property": "Bader charges", "method": {"name": "r²SCAN, with Bader's analysis of the density", "program": "our DFT code", "known_error": "In our tests on over 100 crystals, our DFT code's and VASP's mean charges of an element differed by 0.01 e in the median, and by about 0.3 e at most, in perchlorates, where our DFT code's match a calculation with all the electrons."}, "notes": ["Sites are numbered by element in the order of the structure's list, and are given only where an element's atoms differ by 0.05 e or more.", "A Bader charge is not an oxidation state: in a salt it's usually smaller, and in an alloy it also counts how the atoms share the space.", "Our own script averages the atoms' charges, and gives any maximum of the density on a bond between two like atoms of a non-metal or metalloid to those atoms.", "Electrons between the atoms, as in an electride, count as an atom's unless the density has a maximum there.", "The values leave out spin–orbit coupling."], "values": {"mean_charges_e": {"Sc": 1.41, "Bi": -2.06, "O": -1.51}, "charges_of_unlike_sites_e": {"Sc1": 1.44, "Sc2": 1.37}, "mean_basin_volumes_Å3": {"Sc": 13.1, "Bi": 41.0, "O": 13.4}}, "structure": {"cell": {"a": 4.22, "c": 16.584}, "sites": [["Sc", "4c", 0, 0.5, 0], ["Sc", "4e", 0, 0, 0.1813], ["Bi", "4e", 0, 0, 0.3619], ["O", "2a", 0, 0, 0]], "relaxed_in": "r²SCAN", "starting_structure": "a calculated one from the Alexandria database"}, "ground_state": {"method": "r²SCAN", "program": "our DFT code", "energy_above_hull_meV_per_atom": 104, "magnetic_order": "none"}, "run_times": {"this_property": ["Our DFT code, r²SCAN single point with Bader charges (7 atoms, 576 k-points): 15 s on 4 vCPUs (AMD EPYC)."]}}